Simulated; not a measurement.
{"formula": "La6PdZn2", "space_group": "P-62m", "property": "relaxed structure and formation energy", "method": {"name": "r²SCAN", "program": "dft", "known_error": "On alloys and other crystals with few anions or none in our tests, it missed measured formation enthalpies by 0.05 eV per atom and volumes by 1.5% on average. Its competing phases and elements may have used any of our builds. Put on one zero, their energies agreed within 0.13 meV per atom in nine of ten, but about one magnetic run in fifty ended in another state."}, "notes": ["The hull is built from a list of measured and predicted phases of these elements, in the same method. Most of those were relaxed by a learned potential and then loosely by DFT, which in a few left the potential's cell as it was.", "In our tests the cohesive energies of 22 transition metals missed by 0.4 eV per atom on average, and a compound carries its elements' errors in proportion.", "The states at the Fermi level are averaged over about 0.1 eV.", "A label such as La1 counts that element's sites, in the structure's order.", "The formation energy is relative to double hcp La, fcc Pd (ferromagnetic in r²SCAN, unlike the real metal; the moments lower that metal by about 10 meV per Pd atom) and hcp Zn.", "Our list of phases has no other structure of this formula, so none was compared."], "caution": "Some of these results are doubtful; see the notes after them.", "structure": {"cell": {"a": 8.862, "c": 3.873}, "sites": [["La", "3f", 0.4079, 0, 0], ["La", "3g", 0.7435, 0, 0.5], ["Pd", "1a", 0, 0, 0], ["Zn", "2d", "1/3", "2/3", 0.5]], "relaxed_in": "r²SCAN", "before_relaxation": {"source": "a calculated one from the Alexandria database", "space_group": "P-62m", "cell": {"a": 8.919, "c": 3.829}, "sites": [["La", "3f", 0.4058, 0, 0], ["La", "3g", 0.742, 0, 0.5], ["Pd", "1a", 0, 0, 0], ["Zn", "2d", "1/3", "2/3", 0.5]]}}, "values": {"formation_energy_eV_per_atom": -0.308, "energy_above_hull_meV_per_atom": 52, "cohesive_energy_eV_per_atom": 3.71, "band_gap_eV": 0.0, "states_at_fermi_level_per_eV_per_atom": 0.95, "unenhanced_sommerfeld_coefficient_mJ_per_K2_per_mol_of_atoms": 2.23, "density_g_per_cm3": 6.75, "volume_Å3_per_atom": 29.27, "magnetic_order": "ferromagnetic", "kind_of_order_is_decided_in_this_method": false, "net_moment_μB_per_formula_unit": 0.11, "dimensions_of_bonding": 3, "is_polar": false, "nearest_neighbours_Å": {"La–Pd": 2.99, "La–Zn": 3.31}, "neighbours": {"La1": "4 Zn at 3.31 Å, 8 La (2 at 3.55, 4 at 3.71 and 2 at 3.87 Å) and 1 Pd at 3.61 Å", "La2": "2 Pd at 2.99 Å (81° apart), 2 Zn at 3.35 Å and 10 La at 3.55 to 3.94 Å", "Pd": "9 La (6 at 2.99 and 3 at 3.61 Å)", "Zn": "9 La (6 at 3.31 and 3 at 3.35 Å)"}, "shortest_distances_of_other_pairs_Å": {"Pd–Pd": 3.87, "Zn–Zn": 3.87}, "lowest_mixture_of_other_formulas": [{"formula": "La7Pd2Zn", "space_group": "P4/mbm", "share_of_atoms": 0.556, "formation_energy_eV_per_atom": -0.437, "structure_is_by_analogy": true}, {"formula": "La2Zn", "space_group": "I4/mmm", "share_of_atoms": 0.333, "formation_energy_eV_per_atom": -0.242, "structure_is_by_analogy": true}, {"formula": "LaZn", "space_group": "Pm-3m", "share_of_atoms": 0.111, "formation_energy_eV_per_atom": -0.329, "structure_is_from": "the Materials Project"}], "energy_above_that_mixture_meV_per_atom": 52}, "notes_on_the_results": {"notes": ["DFT reaches this structure both by itself and after a learned potential has taken the relaxation's first steps. No distortion of lower symmetry was looked for, except any that an order of spins or orbitals brings, so the crystal may be unstable against one.", "The magnetic order is undecided, since the lowest states are too close to rank with confidence. DFT often gives a metal weak moments that the real one lacks, so this one's may not be real."]}, "run_times": {"relaxation_and_ground_state": ["The learned potential PET-MAD, first guess at the structure, which DFT may not use (9 atoms): 16 s on 4 vCPUs (AMD EPYC).", "r²SCAN single point, 19 runs (9 atoms): from 13 s (144 k-points, light settings) to 2.9 min (160 k-points, spin-polarised, light settings) on 4 vCPUs, summing to 19 min.", "r²SCAN single point, 6 runs (spin-polarised): from 28 s (18 atoms, 80 k-points, light settings) to 61 s (9 atoms, 468 k-points) on 16 vCPUs (AMD EPYC), summing to 4.5 min.", "r²SCAN relaxation, 3 runs (9 atoms): from 12 s (225 k-points, 6 steps) to 42 s (250 k-points, spin-polarised, 5 steps) on 16 vCPUs (AMD EPYC), summing to 66 s.", "r²SCAN relaxation (9 atoms, 63 k-points, spin-polarised, 3 steps): 84 s on 4 vCPUs (AMD EPYC).", "r²SCAN single point with band energies (9 atoms, 468 k-points, bands at 108 k-points, spin-polarised): 77 s on 16 vCPUs (AMD EPYC).", "Together these used 3.2 vCPU-hours."]}}